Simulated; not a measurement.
{"formula": "Ag3Au4Zn2", "space_group": "C2/m", "property": "plasma frequency and Fermi velocity", "method": {"name": "r²SCAN", "program": "The DFT code and BoltzTraP2 26.3.1", "known_error": "In our tests on 28 metals, its plasma frequencies missed the measured ones by 13% in the median and were mostly too high, most of all in the magnets Fe and FeSn, at 1.7 and 2.6 times the measured."}, "notes": ["BoltzTraP2 interpolated the bands from 8195 irreducible k-points. The sums over the Fermi surface are at 300 K, without spin–orbit coupling. The plasma frequency is Drude's, unscreened. All electrons are taken to have one mean free path λ, which isn't calculated. Correlations that make electrons heavier are left out."], "structure": {"cell": {"a": 9.051, "b": 3.923, "c": 8.756, "beta": 105.19}, "sites": [["Ag", "2a", 0, 0, 0], ["Ag", "4i", 0.3366, 0, 0.4474], ["Au", "4i", 0.008, 0, 0.3242], ["Au", "4i", 0.3252, 0, 0.1145], ["Zn", "4i", 0.3289, 0, 0.7756]], "relaxed_in": "r²SCAN", "starting_structure": "a calculated one from the Alexandria database"}, "values": {"plasma_frequency_eV": 7.65, "rms_fermi_velocity_1e5_m_per_s": 12.5, "resistivity_times_mean_free_path_1e-16_ohm_m2": 10.9, "lowest_plasma_frequency_eV": 7.02, "highest_plasma_frequency_eV": 8.22, "resistivity_times_mean_free_path_along_best_axis_1e-16_ohm_m2": 9.4, "resistivity_times_mean_free_path_along_worst_axis_1e-16_ohm_m2": 12.6}, "ground_state": {"method": "r²SCAN", "program": "dft", "energy_above_hull_meV_per_atom": 29, "magnetic_order": "none"}, "notes_on_the_results": {"notes": ["The plasma frequency is 8.22 eV at 13° from a, 7.66 along b and 7.02 at 13° from the normal to the ab plane, with a root mean square of 7.65. On their own k-mesh, these sums have 0.24 states per eV and atom at the Fermi level.", "The resistivity times λ is 9.40 × 10⁻¹⁶ Ω m² at 14° from a, 11.1 along b and 12.6 at 14° from the normal to the ab plane, with a harmonic mean of 10.9."]}, "run_times": {"this_property": ["r²SCAN single point with band energies, 19 runs (9 atoms, 300 k-points): from 15 s (bands at 163 k-points) to 28 s (bands at 965 k-points) on 16 vCPUs, summing to 7.3 min.", "BoltzTraP2, band interpolation and Boltzmann transport, 4 runs (9 atoms, 5 bands): from 10 s (163 irreducible k-points) to 41 s (2,896 irreducible k-points) on 4 vCPUs (Intel Xeon), summing to 73 s.", "BoltzTraP2, band interpolation and Boltzmann transport (9 atoms, 5 bands, 8,195 irreducible k-points): 2.8 min on 32 vCPUs (Intel Xeon).", "Together these used 3.5 vCPU-hours."]}}